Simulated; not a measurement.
{"formula": "K2Li2USe4", "space_group": "C2/m", "property": "lattice thermal conductivity", "of": {"temperature_K": 300}, "method": {"name": "the phonons' Boltzmann equation with three-phonon, four-phonon and isotope scattering but none by spins, and wave-like tunnelling between branches, on forces from r²SCAN+rVV10", "program": "The DFT code, phono3py 4.13 and FourPhonon 1.3, with our own scripts for the force constants", "known_error": "In our test of r²SCAN near 300 K on 44 crystals that are bonded in three dimensions, it lay typically 13% above single crystals' measured values and 50% above polycrystals', and one in ten was off by a factor of 2. None of those was a metal or a magnet, or held hydrogen."}, "notes": ["The crystal is taken as perfectly ordered, and any mixing of its elements on one kind of site, as in a solid solution, would usually lower the conductivity, and greatly if their masses differ widely.", "The conductivity is a mean over directions, for the perfect lattice as it is at 0 K, whether or not that survives to this temperature.", "The force constants were fitted to the forces in 158 randomly displaced supercells, with Born charges found by perturbation theory with PBEsol+U, on the crystal as relaxed in that, with a U of 4 eV on uranium.", "The forces are those of the ferromagnetic state that was calculated, at 0 K. Heat that the spins carry is left out, and so is their scattering of phonons. That scattering would lower the lattice's part, above all where the spins are disordered. In our test at 300 K, MnF₂, MnO and MnTe, and NiO and Fe₂O₃ with a U, came out at 0.7 to 1.4 times their measured conductivities, but Cr₂O₃ at 3.4 times.", "The strongest bonds set the cubic forces' share, which says little of a loosely held atom.", "The carriers' medians are weighted by the heat that each mode carries, and that of the free path needn't be the product of the other two. These medians follow whichever modes still carry the heat, so more scattering can raise them.", "The carriers' speed along a direction is only its part that way, and the figures that name no direction are of the mean.", "Branches are counted from the lowest at each wavevector.", "The phonons' mesh has 1,350 wavevectors, and a listed mode's share of the heat is that of all its equivalent wavevectors together. The modes nearest Γ also stand for the longer waves that the mesh misses, so their shares, and those of the lowest frequencies, depend on the mesh.", "Tunnelling between branches is in the conductivity, and is left out of the shares of the heat and of the medians.", "An element's sites are numbered in the order in which the structure lists them.", "The heat capacity and the diffusivity too are the vibrations' alone.", "Wavevectors q are in the reciprocal axes of the conventional cell.", "The vibrations are calculated without spin–orbit coupling, which can shift them with such heavy atoms.", "The remaining notes are on the crystal's structure and ground state.", "A partly filled 5f shell has several states in r²SCAN, and a calculation can end in one that is up to 0.1 eV per atom above the lowest, with another gap and another ranking of the magnetic orders.", "The ground state's moments on uranium are the spins alone, without the orbital moments that spin–orbit coupling brings. The real moments on uranium, and their order, may be quite different, or they may vanish.", "r²SCAN puts the filled 5f levels of uranium too high and the empty ones too low, so the real gap may be much wider than r²SCAN's.", "With spin–orbit coupling a gap in r²SCAN+rVV10 is usually too narrow, so it needn't be nearer the real one than the gap without.", "r²SCAN+rVV10 can choose the wrong magnetic order, or give one to a crystal that really has none."], "caution": "Some of these results are doubtful; see the notes after them.", "values": {"conductivity_W_per_m_K": 2.1, "conductivity_by_axis_W_per_m_K": {"a": 1.9, "b": 3.3, "c": 1.1}, "principal_conductivities_W_per_m_K": [0.99, 1.9, 3.3], "isotopically_pure_conductivity_W_per_m_K": 2.1, "conductivity_in_100_nm_grains_W_per_m_K": 1.6, "conductivity_by_axis_within_one_100_nm_grain_W_per_m_K": {"a": 1.4, "b": 2.7, "c": 0.85}, "frequency_below_which_heat_is_carried_in_100_nm_grains_cm-1": {"50%": 54, "90%": 126}, "percent_of_heat_by_the_lowest_three_branches_in_100_nm_grains": 68, "lattice_thermal_diffusivity_mm2_per_s": 1.4, "isochoric_heat_capacity_MJ_per_m3_K": 1.49, "heat_carriers": {"median_free_path_nm": 16, "median_speed_km_per_s": 1.8, "median_lifetime_ps": 9.3, "percent_of_heat_capacity_that_carries_half_the_heat": 2.3}, "heat_carriers_along_the_best_direction": {"median_speed_km_per_s": 1.4, "median_lifetime_ps": 9.1, "percent_of_heat_capacity_that_carries_half_the_heat": 2.1}, "heat_carriers_along_the_worst_direction": {"median_speed_km_per_s": 1.1, "median_lifetime_ps": 11, "percent_of_heat_capacity_that_carries_half_the_heat": 0.65}, "frequency_below_which_heat_is_carried_cm-1": {"50%": 47, "90%": 114}, "percent_of_heat_by_frequency_cm-1": {"0 to 20": 14, "20 to 40": 25, "40 to 60": 25, "60 to 80": 16, "80 to 100": 6, "100 to 120": 5, "120 to 140": 2, "140 to 160": 3, "over 160": 4}, "percent_of_heat_by_branch": {"1": 15, "2": 30, "3": 29, "4": 6, "5": 2, "6": 1, "7 to 27": 17}, "modes_that_carry_the_most_heat": [{"branch": 3, "at": "q = (0, 1/15, 0)", "equivalent_wavevectors": 2, "frequency_cm-1": 21, "speed_km_per_s": 4.0, "lifetime_ps": 53, "percent_of_heat": 2.4}, {"branch": 2, "at": "q = (1/5, 1/15, 0)", "equivalent_wavevectors": 4, "frequency_cm-1": 17, "speed_km_per_s": 2.3, "lifetime_ps": 81, "percent_of_heat": 1.9}, {"branch": 3, "at": "q = (1/5, 0, 0)", "equivalent_wavevectors": 2, "frequency_cm-1": 18, "speed_km_per_s": 3.8, "lifetime_ps": 53, "percent_of_heat": 1.7}, {"branch": 2, "at": "q = (1/5, 0, −1/9)", "equivalent_wavevectors": 2, "frequency_cm-1": 12, "speed_km_per_s": 2.1, "lifetime_ps": 130, "percent_of_heat": 1.5}, {"branch": 3, "at": "q = (0, 0, 1/9)", "equivalent_wavevectors": 2, "frequency_cm-1": 17, "speed_km_per_s": 3.2, "lifetime_ps": 45, "percent_of_heat": 1.1}, {"branch": 3, "at": "q = (1/5, 1/15, 0)", "equivalent_wavevectors": 4, "frequency_cm-1": 27, "speed_km_per_s": 3.7, "lifetime_ps": 15, "percent_of_heat": 0.9}, {"branch": 3, "at": "q = (1/5, 1/15, −1/9)", "equivalent_wavevectors": 4, "frequency_cm-1": 27, "speed_km_per_s": 3.5, "lifetime_ps": 16, "percent_of_heat": 0.9}, {"branch": 2, "at": "q = (0, 1/15, 1/9)", "equivalent_wavevectors": 4, "frequency_cm-1": 17, "speed_km_per_s": 2.2, "lifetime_ps": 38, "percent_of_heat": 0.8}], "heat_capacity_weighted_anharmonic_linewidth_percent_of_frequency": 1.6, "cubic_forces_at_classical_thermal_displacements_percent_of_harmonic": 23, "four_phonon_percent_of_heat_carrying_phonons_scattering": 11, "tunnelling_percent_of_conductivity": 5}, "structure": {"cell": {"a": 15.255, "b": 4.236, "c": 7.697, "beta": 110.51}, "sites": [["K", "4i", 0.1367, 0, 0.5624], ["Li", "4i", 0.3173, 0, 0.0106], ["U", "2a", 0, 0, 0], ["Se", "4i", 0.1969, 0, 0.1774], ["Se", "4i", 0.4838, 0, 0.2384]], "relaxed_in": "r²SCAN+rVV10", "starting_structure": "a calculated one from the Alexandria database"}, "ground_state": {"method": "r²SCAN+rVV10", "program": "dft", "energy_above_hull_meV_per_atom": 0, "magnetic_order": "ferromagnetic", "kind_of_order_is_decided_in_this_method": false}, "notes_on_the_results": {"notes": ["The direction of the lowest principal value lies 1° from the normal to a and b.", "The conductivity would be 15% higher without four-phonon scattering, and 3% lower in the relaxation-time approximation.", "Our own correction for the longest sound waves, which phono3py's mesh samples poorly, gives 7% of the conductivity.", "The grains' walls are taken to scatter every phonon. The conductivity in grains includes 0.10 W/(m K) of tunnelling, which was calculated again with the walls' scattering added to the modes' widths. The values by axis within one grain include tunnelling.", "Tunnelling isn't calculated again for the mean values without four-phonon scattering and with one isotope of each element, but is held at 0.10 W/(m K).", "By the fitted force constants, the lowest optical mode at Γ is 78 cm⁻¹, moving the atoms mostly along c, with 73% of its kinetic energy on Se (55% on Se1 and 18% on Se2) and 18% on U; and the lowest mode of the waves that double the cell, at q = (0, 0, 1/2), is 23 cm⁻¹, moving the atoms mostly along b, with 49% of its kinetic energy on Se (25% on Se2 and 24% on Se1) and 45% on U. Under 40 cm⁻¹ the fit can be off by tens of cm⁻¹, and can hide a weak instability. A mode can be low because its atoms are heavy, so these shares needn't show which atom is held most loosely.", "The fitted force constants give no imaginary phonon.", "Its harmonic spectrum, by frozen waves, isn't settled, since shifts of the atoms by about 0.003 Å changed the energy or the moments by more than harmonic forces allow. So its stability isn't known, and the same may have spoilt the numbers here.", "The remaining notes are on the crystal's structure and ground state.", "The magnetic order is undecided, since the states that were compared may fill their orbitals differently.", "The gap depends on the magnetic order: on the k-points of the final runs in r²SCAN+rVV10, an order with opposed spins at +3.9 meV per U has a gap about 0.4 eV wider than the given order's."]}, "run_times": {"this_property": ["Drawing of randomly displaced supercells: 1 s on 4 vCPUs (AMD EPYC).", "r²SCAN+rVV10 single point, 162 runs (spin-polarised): from 22 s (27 atoms, 2×2×2 k-mesh) to 9.3 min (45 atoms, 18 k-points) on 16 vCPUs, summing to 7.0 h.", "PBEsol+U single point, 4 runs (9 atoms, spin-polarised): from 17 s (30 k-points, light settings) to 62 s (48 k-points) on 4 vCPUs (Intel Xeon), summing to 2.1 min.", "PBEsol+U search for the lowest filling of the orbitals, 2 runs (9 atoms, 12 k-points, spin-polarised, light settings): 7 s to 1.7 min each on 4 vCPUs (Intel Xeon).", "PBEsol+U relaxation (9 atoms, 48 k-points, spin-polarised, 6 steps): 3.8 min on 4 vCPUs (Intel Xeon).", "PBEsol+U relaxation, 2 runs (9 atoms, spin-polarised): 69 s (48 k-points, 4 steps) and 2.0 min (192 k-points, 2 steps) on 16 vCPUs (Intel Xeon).", "PBEsol+U single point with band energies, 3 runs (9 atoms, 192 k-points, spin-polarised): from 20 s (bands at 170 k-points) to 33 s (bands at 30 k-points) on 16 vCPUs, summing to 83 s.", "PBEsol+U DFPT permittivity and Born charges with their ground state (9 atoms, 60 k-points, 160-point k-mesh for the field's response in a reduced basis, 768-point k-mesh for the sum of the electric susceptibility, spin-polarised): 2.9 min on 16 vCPUs (AMD EPYC).", "phono3py and FourPhonon, phonon Boltzmann transport with three-phonon scattering and randomly sampled four-phonon processes, after a fit of force constants to given forces (9 atoms, 1,350 three-phonon q-points): 6.5 min on 16 vCPUs (AMD EPYC).", "Together these used 116 vCPU-hours."]}}